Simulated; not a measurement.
{"formula": "Rb2NaNiBr6", "space_group": "R-3m", "property": "orbital make-up of the electronic states", "method": {"name": "r²SCAN+U+rVV10 (U = 2.4 eV on Ni), with Löwdin's projections of the states", "program": "our DFT code", "known_error": "In our tests on eleven compounds of Cr to Ni, VASP's U, which acts on other orbitals than our DFT code's, gave the d states 1 to 9 points more of the valence edge, in one made the lowest empty state another band's, and moved the d states' centre up by up to 0.4 eV and the anion's p down by up to 0.6 in the five where those were compared, while another choice of orbitals often changes a share by 10 to 60% of itself."}, "notes": ["Our DFT code projects the states on free atoms' orbitals, made orthogonal by Löwdin's method, and our own script averages over energy, so counts and shares are approximate.", "A shell's centre is the mean energy of the middle 80% of its filled states, over all its element's atoms, and its marks are the means around their 10% and 90% points. Its count includes its share of the bonds, so a formally empty shell has one too.", "Energies are from the Fermi level, and states are counted down to −12 eV, or −17 for Rb 4p and Br 4p. A shell may have gaps between its marks, so its centre is a mean and needn't be a level. Weight in a distant band can pull a mark far out, and the centre too.", "The U lowers the filled states of the shell that it acts on and raises the empty ones, so these figures depend on its size.", "Densities of states are of both spins, and are converged to about 5%, except beside narrow peaks and in dips. Those at the Fermi level are averaged over about 0.1 eV, so beside a steep edge they take in its tail.", "The empty d shell of Rb isn't projected on, though those of Ca, Sr and Ba are. So the other atoms' figures take in part of that weight, and can read up to about a fifth higher than they would beside one of those three.", "The rest of the states lies in shells that aren't named, such as most elements' outer s, or in no orbital, as between the atoms. Most metals' empty p shells aren't projected on, so their neighbours' counts and shares take in part of that weight.", "These states are calculated without spin–orbit coupling, which would split Br 4p and Rb 4p.", "The remaining notes are on the crystal's structure and ground state.", "r²SCAN+U+rVV10 can choose the wrong magnetic order, or give one to a crystal that really has none."], "caution": "The crystal's structure or ground state is in some doubt; see the notes after the results.", "values": {"filled_shells": {"Rb 4p": {"electrons_per_atom": 6.0, "centre_eV": -9.33, "lower_mark_eV": -9.4, "upper_mark_eV": -9.3}, "Ni 3d": {"electrons_per_atom": 8.3, "centre_eV": -3.4, "lower_mark_eV": -5.0, "upper_mark_eV": -1.4}, "Br 4p": {"electrons_per_atom": 5.6, "centre_eV": -1.39, "lower_mark_eV": -3.2, "upper_mark_eV": -0.3}}, "states_at_the_fermi_level_per_eV_per_atom": 0.53, "mean_states_per_eV_per_atom_in_ranges_from_the_fermi_level": {"−1.5 to 0 eV": 1.4, "−0.3 to 0 eV": 1.18, "0 to 0.3 eV": 0.34, "0 to 1.5 eV": 0.068}, "shares_at_the_fermi_level_percent": {"Br 4p": 96, "Ni 3d": 3, "the rest": 1}, "states_at_the_fermi_level_per_eV_per_atom_of_its_element": {"Ni 3d": 0.18, "Br 4p": 0.85}}, "structure": {"cell": {"a": 7.357, "c": 19.123}, "sites": [["Rb", "6c", 0, 0, 0.2499], ["Na", "3a", 0, 0, 0], ["Ni", "3b", 0, 0, 0.5], ["Br", "18h", 0.1592, 0.8408, 0.577]], "relaxed_in": "r²SCAN+U+rVV10 (U = 2.4 eV on Ni)", "starting_structure": "a calculated one from the Alexandria database"}, "ground_state": {"method": "r²SCAN+U+rVV10", "program": "our DFT code", "energy_above_hull_meV_per_atom": 91, "magnetic_order": "antiferromagnetic"}, "notes_on_the_results": {"notes": ["Within 1.5 eV of the Fermi level the density of states, per eV and atom and averaged over about 0.1 eV, is highest (1.79) at −0.55 eV. It stays above half of that from −1.93 to −0.08 eV, which reaches beyond those 1.5 eV. Within 1.5 eV of the Fermi level it is lowest (0.000) at +1.35 eV.", "The remaining notes are on the crystal's structure and ground state.", "The crystal's relaxation began in space group Fm-3m with 10 atoms in the primitive cell, and didn't keep that symmetry.", "Against the structure on which the magnetic orders were first compared, the lowest one's relaxation strains the crystal by up to 4.0%.", "The electrons with a U may settle in several states, and this is the lowest that a search found in this cell.", "The crystal comes out as a metal with its U, which suits insulators: a U favours moments, and an order of charges or orbitals that would open a gap can be missed."]}, "run_times": {"this_property": ["Our DFT code, r²SCAN+U+rVV10 single point with density of states (20 atoms, 6×6×6 k-mesh, 11×11×11 k-mesh for the density of states, spin-polarised): 1.9 min on 16 vCPUs (Intel Xeon)."]}}